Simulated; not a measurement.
{"formula": "Ca3LaSi8", "space_group": "P-4m2", "property": "orbital make-up of the electronic states", "method": {"name": "r²SCAN, with Löwdin's projections of the states", "program": "our DFT code", "known_error": "In our tests on 61 crystals, our DFT code and VASP agreed within 0.05 eV on a centre and 1 point on a share nine times in ten, but another choice of orbitals often changes a share by 10 to 60% of itself, and typically moves a centre by 0.1 eV, or by 0.3 for an early metal's d and 0.7 for a metal's p."}, "notes": ["Our DFT code projects the states on free atoms' orbitals, made orthogonal by Löwdin's method, and our own script averages over energy, so counts and shares are approximate.", "A shell's centre is the mean energy of the middle 80% of its filled states, over all its element's atoms, and its marks are the means around their 10% and 90% points. Its count includes its share of the bonds, so a formally empty shell has one too.", "Energies are from the Fermi level, and states are counted down to −12 eV, or −17 for La 5d and Si 3p. A shell may have gaps between its marks, so its centre is a mean and needn't be a level. Weight in a distant band can pull a mark far out, and the centre too.", "Densities of states are of both spins, and are converged to about 5%, except beside narrow peaks and in dips. Those at the Fermi level are averaged over about 0.1 eV, so beside a steep edge they take in its tail.", "The rest of the states lies in shells that aren't named, such as most elements' outer s, or in no orbital, as between the atoms. Most metals' empty p shells aren't projected on, so their neighbours' counts and shares take in part of that weight.", "The empty d shell of Ca is projected on for the shares, and not for the counts.", "The d shells of Ca and La are wide enough to take in part of the neighbours' states, so their weight in the filled states and at the Fermi level can be too high.", "The f shell of La is empty in the free atom, so its count is mixed in from other states, and its weight in the filled states and at the Fermi level depends much on the projection."], "structure": {"cell": {"a": 4.319, "c": 13.467}, "sites": [["Ca", "1a", 0, 0, 0], ["Ca", "2g", 0, 0.5, 0.2465], ["La", "1c", 0.5, 0.5, 0.5], ["Si", "2e", 0, 0, 0.4142], ["Si", "2f", 0.5, 0.5, 0.0851], ["Si", "2g", 0, 0.5, 0.6667], ["Si", "2g", 0, 0.5, 0.837]], "relaxed_in": "r²SCAN", "starting_structure": "a calculated one from the Materials Project"}, "values": {"filled_shells": {"La 5d": {"electrons_per_atom": 2.4, "centre_eV": -2.86, "lower_mark_eV": -8.6, "upper_mark_eV": -0.8}, "La 4f": {"electrons_per_atom": 0.2, "centre_eV": -1.67, "lower_mark_eV": -5.9, "upper_mark_eV": -0.2}, "Si 3p": {"electrons_per_atom": 3.2, "centre_eV": -3.78, "lower_mark_eV": -8.2, "upper_mark_eV": -1.1}}, "states_at_the_fermi_level_per_eV_per_atom": 0.27, "mean_states_per_eV_per_atom_in_ranges_from_the_fermi_level": {"−1.5 to 0 eV": 0.33, "−0.3 to 0 eV": 0.23, "0 to 0.3 eV": 0.28, "0 to 1.5 eV": 0.43}, "shares_at_the_fermi_level_percent": {"Si 3p": 50, "Ca 3d": 15, "La 5d": 8, "La 4f": 4, "the rest": 23}, "states_at_the_fermi_level_per_eV_per_atom_of_its_element": {"Ca 3d": 0.17, "La 5d": 0.27, "La 4f": 0.14, "Si 3p": 0.21}}, "ground_state": {"method": "r²SCAN", "program": "our DFT code", "energy_above_hull_meV_per_atom": 10, "magnetic_order": "none"}, "notes_on_the_results": {"notes": ["Within 1.5 eV of the Fermi level the density of states, per eV and atom and averaged over about 0.1 eV, is highest (0.63) at +1.20 eV. Within 1.5 eV of the Fermi level it is lowest (0.23) at −0.15 eV."]}, "run_times": {"this_property": ["Our DFT code, r²SCAN single point with density of states, 2 runs (12 atoms, 192 k-points, 1,125-point k-mesh for the density of states): 21 to 22 s each on 16 vCPUs (AMD EPYC).", "Of these, the runs added for the analysis of the shells (methods run: r²SCAN) used 5.6 vCPU-minutes.", "Of these, the runs added for the analysis of the Fermi level (methods run: r²SCAN) used 5.9 vCPU-minutes.", "A calculation may also rest on runs that weren't added for it."]}}